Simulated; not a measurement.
{"series": "Splitting the dimer of MBr5, in the gas", "what_changes": "the central atom, M", "about": "These values are gathered from the members' own records, and the series may have further members that aren't given here. A pair of members is compared in the methods that have both. The methods disagree on it if two put it in opposite orders, each by more than any stated margin, and it's otherwise too close to tell if one is within that margin. Signs are counted likewise. A percentage is null where the mean size is within the margin. Agreement between methods doesn't show that they're right.", "quantities": [{"quantity": "the reaction's enthalpy at 298 K, in kJ/mol", "methods_and_checks": ["Single points, in Gaussian bases, on PBE0-D3(BJ) structures, with shared vibrational and spin–orbit terms. CCSD(T) is in a triple-zeta basis, with MP2's correction to quadruple zeta. A member may never have been made. The check that follows covers only the members that are marked as within it. On 20 measured enthalpies of splitting dimers (halides of Li, Na, K, Al, Ga, In, Sn and Fe, and Al2Me6), ωB97M-V is off by a mean of 5 kJ/mol (3.1%), and passes the marks that were set beforehand."], "members": [{"member": "NbBr5", "note": "The dimer is bridged by 2 Br.", "ωB97M-V": 53.7, "PBE0-D3(BJ)": 55.1, "r²SCAN-D4": 38.0, "ωB97M(2)": 70.4}, {"member": "TaBr5", "note": "The dimer is bridged by 2 Br.", "ωB97M-V": 60.8, "PBE0-D3(BJ)": 60.2, "r²SCAN-D4": 41.7, "ωB97M(2)": 74.5}, {"member": "MoBr5", "note": "The dimer is bridged by 2 Br. In ωB97M-V the broken-symmetry singlet (a mixture of spins, with ⟨S²⟩ = 1.02 in ωB97M-V) of [MoBr5]2 is only 0 kJ/mol higher, which is too little to be sure of its spin.", "ωB97M-V": 38.0, "PBE0-D3(BJ)": 54.7, "r²SCAN-D4": 44.5, "ωB97M(2)": 63.6}, {"member": "WBr5", "note": "The dimer is bridged by 2 Br. In ωB97M-V the broken-symmetry singlet (a mixture of spins, with ⟨S²⟩ = 1.01 in ωB97M-V) of [WBr5]2 is only 1 kJ/mol higher, which is too little to be sure of its spin. WBr5 has a degenerate ground state, whose spin–orbit lowering (about 14 kJ/mol to first order) is treated only roughly, and may be missed in part or wholly. Every method shares that error.", "ωB97M-V": 57.5, "PBE0-D3(BJ)": 65.9, "r²SCAN-D4": 49.4, "ωB97M(2)": 77.8}], "agreement": {"margin": 4.0, "all methods": {"on_each_member's_sign": {"agree": 4, "disagree": 0}, "on_each_pair's_order": {"agree": 1, "disagree": 1, "too_close_to_tell": 4}}, "PBE0-D3(BJ) against ωB97M-V": {"on_each_member's_sign": {"agree": 4, "disagree": 0}, "on_each_pair's_order": {"agree": 3, "disagree": 0, "too_close_to_tell": 3}, "mean_difference": 6.48, "mean_absolute_difference_as_percent_of_the_mean_size": 12.9, "mean_absolute_difference_in_changes_between_members_as_percent_of_their_mean_size": 81.6}, "r²SCAN-D4 against ωB97M-V": {"on_each_member's_sign": {"agree": 4, "disagree": 0}, "on_each_pair's_order": {"agree": 1, "disagree": 1, "too_close_to_tell": 4}, "mean_difference": -9.1, "mean_absolute_difference_as_percent_of_the_mean_size": 23.5, "mean_absolute_difference_in_changes_between_members_as_percent_of_their_mean_size": 116.9}, "ωB97M(2) against ωB97M-V": {"on_each_member's_sign": {"agree": 4, "disagree": 0}, "on_each_pair's_order": {"agree": 4, "disagree": 0, "too_close_to_tell": 2}, "mean_difference": 19.1, "mean_absolute_difference_as_percent_of_the_mean_size": 36.3, "mean_absolute_difference_in_changes_between_members_as_percent_of_their_mean_size": 54.4}}}]}